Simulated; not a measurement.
{"formula": "HoH2", "space_group": "Fm-3m", "property": "surface energy and work function", "of": {"face": "(1 1 0)", "termination": "HoH2, with HoH2 at 1.82 Å beneath it as cut"}, "method": {"name": "r²SCAN on a slab", "program": "our DFT code", "known_error": "In our r²SCAN tests, work functions were 0.2 eV too low on average and up to 0.7 (37 faces of 16 crystals), and five elements' mean surface energies within 21% of measurement; compounds' are untested."}, "notes": ["The surface stress is rough: in our test on one face of a metal, it went from 0.8 to 1.9 N/m with the mesh and the thickness.", "The cut breaks 32.1 Ho–Ho (3.63 Å) and 21.4 Ho–H (2.23 Å) bonds per nm², for the two new faces together.", "The slab is bare and stoichiometric. A learned potential (PET-OMat) chose its cut and starting positions, from which r²SCAN relaxed it. A reconstruction may have been missed, and no other thickness was tried.", "The remaining notes are on the crystal's structure and ground state.", "Ho is calculated as trivalent, with its 4f electrons held in the core, so their moment and levels are left out. Its PAW file is pslibrary's, regenerated with an added f projector that was set by agreement with VASP."], "values": {"surface_energy_J_per_m2": 1.28, "work_function_eV": 1.76, "tensile_surface_stress_averaged_over_directions_N_per_m": 0.6, "outer_atoms_move_out_from_slab_middle_A": {"Ho": -0.2, "H": 0.08}}, "structure": {"cell": {"a": 5.139}, "sites": [["Ho", "4a", 0, 0, 0], ["H", "8c", 0.25, 0.25, 0.25]], "relaxed_in": "r²SCAN", "starting_structure": "a measured one from the Crystallography Open Database", "slab": {"atoms": 27, "thickness_A": 16.4, "surface_cell": {"a": 3.63, "b": 5.14, "gamma": 90.0}}}, "ground_state": {"method": "r²SCAN", "program": "our DFT code", "energy_above_hull_meV_per_atom": 0, "magnetic_order_without_4f_moments": "none"}, "notes_on_the_results": {"notes": ["Another cut of this face gives 1.19 J/m²."]}, "run_times": {"this_property": ["The learned potential PET-OMat, first guess at the structure, which DFT may not use (3 atoms): 7 s on 4 vCPUs (AMD EPYC).", "The learned potential PET-OMat, screening and relaxations of candidate slabs, 3 runs (at most 112 atoms): from 31 s (1 face) to 3.1 min (7 faces) on 16 vCPUs (AMD EPYC), summing to 4.2 min.", "Our DFT code, r²SCAN relaxation in a fixed cell, 5 runs (cell with vacuum): from 10 s (15 atoms, 100 k-points, 5 steps) to 46 s (54 atoms, 40 k-points, 5 steps) on 16 vCPUs (AMD EPYC), summing to 1.9 min.", "Our DFT code, r²SCAN single point, 7 runs: from 18 s (15 atoms, 225 k-points, cell with vacuum) to 55 s (6 atoms, 3,240 k-points) on 4 vCPUs (AMD EPYC), summing to 3.7 min.", "Our DFT code, r²SCAN single point, 3 runs (cell with vacuum): from 18 s (27 atoms, 165 k-points) to 65 s (54 atoms, 90 k-points) on 16 vCPUs (AMD EPYC), summing to 1.7 min.", "Together these used 2.3 vCPU-hours.", "These runs were for 5 cuts of its faces together."]}}